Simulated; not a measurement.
{"formula": "FeNbTe3", "space_group": "P2_1/m", "property": "one free layer's structure and bands, and the energy to peel it off the crystal", "method": {"name": "r²SCAN+rVV10, with HSE06 for the gap that is marked so", "program": "dft", "known_error": "Layers with moments or a Hubbard U are all but untested against measurement, and in our tests of r²SCAN+rVV10 on others its exfoliation energies lay within the wide scatter of measurements for three crystals and 35% under the one measurement for a fourth, the gaps of 11 monolayers were on average a fifth narrower than tunnelling spectra give on a substrate (which itself narrows them), and the ionisation energies of three dichalcogenides were within 0.15 eV of the usual values on a substrate, so that with the narrow gaps their affinities came out 0.4 to 0.6 eV too large, while wide-gap BN's ionisation energy was 1.5 eV too small. Those tests were all without HSE06."}, "notes": ["Those differ slightly, which adds to the error of any difference between the runs, and can by itself fail a check.", "X lies along the layer's a, and Y along its b.", "The layer's other figures leave out spin–orbit coupling.", "The free layer keeps the order of spins that it has within the crystal, and no other was tried.", "The shortest contact between the crystal's layers is Te–Te.", "The layer was relaxed with about 14 Å of vacuum between its images, keeping its symmetry, and wasn't tested for distortions or unstable vibrations. Its cell is converged to about 0.3% by its stress, with any steps made between relaxations in fixed cells.", "The space group and the ground state are the bulk crystal's, as are the sizes of the errors in the later notes, though their warnings about the method hold for the layer too.", "The remaining notes are on the crystal's structure and ground state.", "r²SCAN's large moments can open a gap in a chalcogenide or pnictide of Fe, Co or Ni that is really a metal, as FeSe is, though a real gap may also be over twice as wide.", "r²SCAN+rVV10 can choose the wrong magnetic order, or give one to a crystal that really has none."], "caution": "Some of these results are doubtful; see the notes after them.", "structure": {"free_layer": {"layer_group_in_its_standard_setting": "p2_1/m11", "cell": {"a": 3.626, "b": 10.512, "gamma": 90.0}, "columns": ["element", "x", "y", "height_Å", "moment_within_its_sphere_μB"], "atoms": [["Fe", 0.75, 0.8933, -0.272, -2.83], ["Fe", 0.25, 0.1067, 0.272, 2.83], ["Nb", 0.25, 0.687, -0.28, 0.4], ["Nb", 0.75, 0.313, 0.28, -0.4], ["Te", 0.75, 0.745, -2.291, -0.02], ["Te", 0.75, 0.1094, -1.598, 0.0], ["Te", 0.25, 0.4378, -1.499, 0.02], ["Te", 0.75, 0.5622, 1.499, -0.02], ["Te", 0.25, 0.8906, 1.598, 0.0], ["Te", 0.25, 0.255, 2.291, 0.02]], "relaxed_in": "r²SCAN+rVV10"}, "bulk_crystal": {"cell": {"a": 7.615, "b": 3.689, "c": 10.475, "beta": 114.43}, "sites": [["Fe", "2e", 0.0354, 0.25, 0.4036], ["Nb", "2e", 0.9625, 0.25, 0.8028], ["Te", "2e", 0.2291, 0.25, 0.6777], ["Te", "2e", 0.3239, 0.25, 0.3401], ["Te", "2e", 0.7813, 0.25, 0.9977]], "relaxed_in": "r²SCAN+rVV10", "starting_structure": "a calculated one, made by putting other elements into a structure from the Materials Project or the Crystallography Open Database and relaxing it with the learned potential PET-OMat"}}, "values": {"exfoliation_energy_meV_per_Å2": 21.1, "exfoliation_energy_meV_per_atom": 81, "layer_band_gap_eV": 0.06, "layer_gap_is_direct": true, "layer_valence_top_at": "Y", "layer_conduction_bottom_at": "Y", "layer_band_gap_hse06_eV": 0.0, "layer_band_gap_with_spin_orbit_eV": 0.11, "layer_ionisation_energy_eV": 4.88, "layer_electron_affinity_eV": 4.82, "layer_magnetic_order": "antiferromagnetic", "layer_thickness_between_outermost_nuclei_Å": 4.58, "layer_strain_when_freed_percent": {"least": -1.7, "greatest": 0.3}, "layer_spacing_in_the_crystal_Å": 6.93, "shortest_contact_between_layers_Å": 3.79}, "ground_state": {"method": "r²SCAN+rVV10", "program": "dft", "energy_above_hull_meV_per_atom": 6, "magnetic_order": "antiferromagnetic"}, "notes_on_the_results": {"notes": ["Where the edges lie is less sure than the gap, since other valleys may come close.", "In HSE06, by the DFT code, at the same positions and without spin–orbit coupling, the layer's gap is zero. The crystal's gap in HSE06 is 0.32 eV.", "In the DFT code's r²SCAN+rVV10, the layer's gap is 0.11 eV with spin–orbit coupling and 0.06 eV without. The gaps alone don't show whether it has inverted the bands. The run with the coupling was started with the spins along the layer's normal."]}, "run_times": {"this_property": ["r²SCAN+rVV10 single point, 13 runs (10 atoms, spin-polarised): from 38 s (90 k-points, cell with vacuum) to 3.1 min (900 k-points) on 16 vCPUs (AMD EPYC), summing to 26 min.", "r²SCAN+rVV10 relaxation in a fixed cell, 5 runs (10 atoms, 90 k-points, spin-polarised, cell with vacuum): from 44 s (4 steps) to 68 s (5 steps) on 16 vCPUs (AMD EPYC), summing to 4.7 min.", "r²SCAN+rVV10 single point with band energies, 5 runs (10 atoms, spin-polarised): from 23 s (40 k-points, bands at 10 k-points) to 1.9 min (90 k-points, bands at 118 k-points, cell with vacuum) on 16 vCPUs (AMD EPYC), summing to 5.8 min.", "HSE06 single point with band energies (10 atoms, 10 k-points, bands at 4 k-points, spin-polarised, cell with vacuum): 85 s on 32 vCPUs (AMD EPYC).", "HSE06 single point with band energies, 2 runs (10 atoms, 30 k-points, spin-polarised): 82 s (bands at 5 k-points) and 1.8 min (bands at 9 k-points) on 16 vCPUs (AMD EPYC).", "PBEsol+U single point, 16 runs (10 atoms, spin-polarised): from 16 s (12 k-points) to 30 s (6 k-points, cell with vacuum) on 4 vCPUs (AMD EPYC), summing to 6.0 min.", "PBEsol+U search for the lowest filling of the orbitals, 2 runs (10 atoms, spin-polarised, light settings): 46 s (12 k-points) and 63 s (6 k-points, cell with vacuum) on 4 vCPUs (AMD EPYC).", "HSE06 single point with band energies (10 atoms, 10 k-points, bands at 4 k-points, spin-polarised, cell with vacuum): 8.8 min on 32 vCPUs (AMD EPYC).", "HSE06 single point with band energies (10 atoms, 30 k-points, bands at 9 k-points, spin-polarised): 8.3 min on 16 vCPUs (AMD EPYC).", "r²SCAN+rVV10+SOC single point with band energies, 2 runs (10 atoms, 40 k-points): 7.7 min (bands at 10 k-points) and 69 min (with a search for the band edges over many further k-points) on 16 vCPUs (AMD EPYC).", "Together these used 39 vCPU-hours."]}}